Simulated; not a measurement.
{"material": "amorphous As₂₉Ge₁₂S₃₈.₉Se₂₀.₁", "family": "chalcogenide glasses", "design": {"Ge": 12, "As": 29, "Sb": 0, "Si": 0, "Ga": 0, "chalcogens": {"S": 66, "Se": 34}}, "nominal_atomic_percent": {"As": 29, "Ge": 12, "S": 38.94, "Se": 20.06}, "method": "A learned potential (a NEP fitted to r²SCAN-D3) cooled 16 melts of about 400 atoms from 1400 K at 0.5 K/ps in LAMMPS. The melts were cooled under 0.1 GPa, which was then released. The densities and neighbours are the potential's, at 300 K, over the 16 that stayed amorphous. The mean coordination counts an atom's neighbours, which lie within 1.18 times the sum of the covalent radii. The neighbours are counted in the same way. The rest are means over small cells, which the potential quenched faster. r²SCAN-D3 in the DFT code relaxed the atoms without spin, in a cell whose volume the potential had set, and HSE06 was run on the result. A gap lies between a cell's highest filled and lowest empty levels at Γ. The gap without tail states leaves about four orbitals per hundred atoms out of each band. The formation energy is from the elements' crystals, with no correction. The quench is many orders of magnitude faster than any real melt's, and the glass has no hydrogen or pores, so a deposited film may be denser or lighter. This composition may crystallise or unmix when it is really melted. In tests r²SCAN-D3 lowered the potential's resting cells by 20 to 75 meV/atom, so the potential's structures are approximate.", "check_against_measurements": {"summary": "This method's density was compared with 44 bulk chalcogenide glasses. It was 5% low on average and 12% low at worst, and a change between any two was off by 4.4% (root mean square). Between like glasses of one series it did no better than keeping the volume of an atom constant. The error follows the composition, for a reason that is unchecked. Ge–As–Se glasses with at most 25% Ge and at least 60% Se were 6 to 10% too light and GeS₂ 12%, while selenides with 33 to 40% Ge were within 2%, glasses with Ga within about 3%, and tellurides 0 to 5% too light. The number density is the same quantity over the known mean mass, so it has the same errors. No deposited film was compared, and nor was any gap, formation energy or coordination number.", "properties": {"density": {"bar": "met", "least_change_taken_as_resolved": "13%"}, "number density": {"bar": "met", "least_change_taken_as_resolved": "13%"}}}, "density_g_per_cm3": {"mean": 3.337, "standard_error": 0.01}, "atoms_per_nm3": {"mean": 34.189, "standard_error": 0.101}, "mean_coordination": {"mean": 2.54, "standard_error": 0.002}, "formation_energy_ev_per_atom": {"mean": -0.126, "standard_error": 0.006}, "r2scan_gap_ev": {"mean": 1.317, "standard_error": 0.223}, "r2scan_gap_without_tail_states_ev": {"mean": 1.953, "standard_error": 0.105}, "hse06_gap_ev": {"mean": 1.809, "standard_error": 0.254}, "hse06_gap_without_tail_states_ev": {"mean": 2.518, "standard_error": 0.116}, "each_glass_density_g_per_cm3": [3.411, 3.345, 3.375, 3.381, 3.312, 3.258, 3.309, 3.364, 3.295, 3.363, 3.343, 3.298, 3.335, 3.312, 3.318, 3.364], "neighbours": {"As": {"As": {"number": 0.529, "distance_angstrom": 2.545}, "Ge": {"number": 0.028, "distance_angstrom": 2.495}, "S": {"number": 1.518, "distance_angstrom": 2.283}, "Se": {"number": 0.926, "distance_angstrom": 2.431}}, "Ge": {"As": {"number": 0.068, "distance_angstrom": 2.495}, "Ge": {"number": 0.013, "distance_angstrom": 2.796}, "S": {"number": 2.796, "distance_angstrom": 2.244}, "Se": {"number": 1.137, "distance_angstrom": 2.379}}, "S": {"As": {"number": 1.13, "distance_angstrom": 2.283}, "Ge": {"number": 0.862, "distance_angstrom": 2.244}, "S": {"number": 0.006, "distance_angstrom": 2.036}, "Se": {"number": 0.006, "distance_angstrom": 2.207}}, "Se": {"As": {"number": 1.338, "distance_angstrom": 2.431}, "Ge": {"number": 0.68, "distance_angstrom": 2.379}, "S": {"number": 0.012, "distance_angstrom": 2.207}, "Se": {"number": 0.003, "distance_angstrom": 2.425}}}, "small_cells": {"asked": 6, "relaxed": 6, "with_hse06": 6, "whose_relaxation_ended_early": 0, "with_crystalline_order": 0}, "run_times": ["a learned potential's quench at 0.5 K/ps in LAMMPS, 4 melts to a run, 4 runs (399 to 401 atoms): 5,094 to 5,862 s each on 4 vCPUs (AMD EPYC).", "a learned potential's quench of 6 small cells in LAMMPS (82 atoms): 214 s on 4 vCPUs (AMD EPYC).", "r²SCAN-D3 relaxation, 6 runs (77 to 83 atoms): 90 to 274 s each on 16 vCPUs (AMD EPYC, Intel Xeon).", "r²SCAN-D3 single point, 6 runs (77 to 83 atoms): 8 to 18 s each on 16 vCPUs (AMD EPYC, Intel Xeon).", "HSE06 single point, 6 runs (77 to 83 atoms): 21 to 28 s each on 16 vCPUs (AMD EPYC)."]}